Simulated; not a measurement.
{"formula": "MgPd4Sb", "space_group": "C2/m", "property": "optical response and colour of a metal", "method": {"name": "r²SCAN", "program": "dft", "known_error": "In our tests on 21 metals, its reflectance near 633 nm missed the measured one by 4 percentage points in the median, but by 19 to 28 in copper, TiN and AuAl₂, and in an earlier test by 38 in VN."}, "notes": ["The spectrum is that of independent particles, without local fields or spin–orbit coupling. The free electrons' damping isn't calculated, but taken as 0.1 eV. The transitions between bands are smeared by 0.1 eV, and their lifetimes, which would smooth peaks and dips, are left out.", "A reflectance is a flat surface's at normal incidence, and the colour is that of its mirror reflection in daylight. They and ε are means over polarisations. The film is free-standing and has that mean ε, and the sunlight is AM1.5G. The sphere is far smaller than the wavelength, and a value for a range is a mean over photon energy.", "The lowest plasmon is taken as the first energy at which ε₁ rises through zero with an ε₂ under 2, or under 5 if that zero is sharp. The strongest peak of energy loss can lie far higher. Over 8 eV ε₁ often grazes zero, so the plasmon can be many eV wide, and another zero could have counted. Its energy hasn't been tested against measurement."], "structure": {"cell": {"a": 9.33, "b": 3.705, "c": 5.914, "beta": 108.83}, "sites": [["Mg", "2a", 0, 0, 0], ["Pd", "4i", 0.3346, 0, 0.1685], ["Pd", "4i", 0.3417, 0, 0.6726], ["Sb", "2c", 0, 0, 0.5]], "relaxed_in": "r²SCAN", "starting_structure": "a calculated one from the Alexandria database"}, "values": {"unscreened_plasma_energy_of_free_electrons_eV": 5.65, "least_unscreened_plasma_energy_over_polarisations_eV": 4.85, "polarisation_of_plasmon_and_onset": "in the direction in which the crystal conducts best", "lowest_plasmon_eV": 12.9, "interband_onset_eV": null, "reflectance_percent": {"450 nm": 48, "550 nm": 53, "633 nm": 58, "650 nm": 59}, "permittivity_at_633_nm": {"ε1": -6.1, "ε2": 12}, "interband_ε2": {"0.5 eV": 67, "0.75 eV": 38, "1 eV": 28, "1.25 eV": 17, "1.5 eV": 14, "2 eV": 12, "3 eV": 9.6, "5 eV": 5.1}, "plasmonic_quality_−ε1/ε2_at_633_nm": 0.49, "colour_CIELAB": {"L*": 78, "a*": 1, "b*": 5, "C*": 5}, "sunlight_absorbed_by_an_opaque_piece_percent": 34, "daylight_through_a_10_nm_film_percent": 34, "width_of_hyperbolic_range_eV": 0.0, "absorption_of_a_small_sphere_in_water_um2_per_um3": {"400 to 700 nm": 23, "700 to 1350 nm": 5.3}, "mean_interband_ε2_from_800_to_2500_nm": 29}, "ground_state": {"method": "r²SCAN", "program": "dft", "energy_above_hull_meV_per_atom": 85, "magnetic_order": "none"}, "notes_on_the_results": {"notes": ["The free electrons' plasma energy is 5.65 eV (6.5 along b, 5.5 nearly perpendicular to the bc plane and 4.9 at 3° from c). The plasmon is given for light polarised in the direction in which the crystal conducts best. That polarisation's ε₁ first rises through zero at 5.09 eV, but with an ε₂ of 5.3 that is too damped to count as a plasmon. The lowest zero that is sharp, or has little loss, is the plasmon at 12.90 eV.", "For light polarised in the direction in which the crystal conducts best, the ε₂ of the transitions between bands is already over 1 at 0.3 eV, the lowest energy that is looked at, so no onset is given. A clear window, in which it stays under 1 just above the plasmon, is looked for only where the plasmon lies under 5 eV.", "The absorption of a small sphere of it in water has no strong, clear peak between 0.5 and 5 eV, but rises to 70 μm² per μm³ by 5 eV. The sphere's plasmon needs ε₁ near −3.5 and a small ε₂.", "From 5.29 eV to 8 eV, the highest that is looked at, ε₁ is negative for one polarisation and positive for another, and that is the widest of several such stretches. But to count as hyperbolic it has to be larger in size than ε₂ in both, and no such range is 0.05 eV wide. Within that stretch it comes nearest at 6.74 eV, where ε is −0.77 + 4.2i along b and 0.80 + 4.4i at 3° from a."]}, "run_times": {"this_property": ["r²SCAN single point with independent-particle optics (6 atoms, 672 k-points, 336-point k-mesh for the optics, 100 bands, k·p interpolation between the k-points): 3.2 min on 4 vCPUs (Intel Xeon)."]}}